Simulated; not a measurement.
{"formula": "Li5Mn3Fe2O10", "space_group": "P-1", "property": "relaxed structure and formation energy", "method": {"name": "r²SCAN+U (U = 1.7 eV on Mn and 2.5 eV on Fe)", "program": "dft", "known_error": "On oxides and halides with a U in our tests, it missed measured formation enthalpies by 0.03 eV per atom and volumes by 1% on average. Its competing phases and elements may have used any of our builds. Put on one zero, their energies agreed within 0.13 meV per atom in nine of ten, but about one magnetic run in fifty ended in another state."}, "notes": ["A learned potential took the relaxation's first steps, and DFT finished it. No distortion of lower symmetry was looked for, except any that an order of spins or orbitals brings, so the crystal may be unstable against one.", "The hull is built from a list of measured and predicted phases of these elements, in the same method. Most of those were relaxed by a learned potential and then loosely by DFT, which in a few left the potential's cell as it was.", "The energies of the metals with a U, and of O₂, F₂ and Cl₂, each have a shift that is fitted to measured formation enthalpies.", "A label such as Li1 counts that element's sites, in the structure's order.", "The formation energy is relative to bcc Li, Mn's fitted energy, Fe's fitted energy and O₂'s fitted energy.", "Our list of phases has no other structure of this formula, so none was compared.", "The relaxed crystal is itself among the listed phases, one from the Materials Project.", "Its gap is called direct or indirect in the zone of the magnetic cell, which is twice as large as the crystal's primitive cell and folds its bands.", "In our tests on oxides, the gap in r²SCAN with a U missed measured ones by 0.5 eV on average, and was about as often too wide as too narrow.", "r²SCAN+U can choose the wrong magnetic order, or give one to a crystal that really has none."], "caution": "Some of these results are doubtful; see the notes after them.", "values": {"formation_energy_eV_per_atom": -2.048, "energy_above_hull_meV_per_atom": 38, "band_gap_eV": 1.54, "gap_is_direct": true, "least_direct_gap_eV": 1.54, "density_g_per_cm3": 4.29, "volume_Å3_per_atom": 9.12, "magnetic_order": "antiferromagnetic", "kind_of_order_is_decided_in_this_method": true, "net_moment_μB_per_formula_unit": 0.0, "dimensions_of_bonding": 3, "is_polar": false, "nearest_neighbours_Å": {"Mn–O": 1.89, "Fe–O": 1.93, "Li–O": 2.02}, "neighbours": {"Li1 and Li2": "6 O at 2.02 to 2.41 Å [LiO₆ octahedron, uneven bonds, angles 82 to 102°]", "Li3": "6 O at 2.08 to 2.38 Å [LiO₆ octahedron, uneven bonds, angles 83 to 98°]", "Mn1 and Mn2": "6 O at 1.89 to 2.26 Å [MnO₆ octahedron, uneven bonds, angles 82 to 98°]", "Fe": "6 O at 1.93 to 2.15 Å [FeO₆ octahedron, uneven bonds, angles 79 to 97°]", "O1": "2 Mn at 1.94 and 1.95 Å (98° apart), 1 Fe at 2.15 Å and 3 Li (2 at 2.16 and 1 at 2.38 Å)", "O2": "2 Fe at 1.93 and 1.99 Å and 4 Li at 2.02 to 2.16 Å", "O3": "3 Mn (1 at 1.97, 1 at 1.98 and 1 at 2.26 Å), 1 Fe at 2.12 Å and 2 Li at 2.15 and 2.41 Å", "O4": "1 Mn at 1.89 Å, 1 Fe at 2.00 Å and 4 Li at 2.04 to 2.15 Å", "O5": "3 Mn (1 at 1.95, 1 at 2.19 and 1 at 2.20 Å), 1 Fe at 2.08 Å and 2 Li at 2.09 and 2.24 Å"}, "shortest_distances_of_other_pairs_Å": {"Li–Li": 2.65, "Fe–Fe": 2.77, "Li–Fe": 2.8, "Li–Mn": 2.9, "Mn–Fe": 2.93, "Mn–Mn": 2.95}, "lowest_mixture_of_other_formulas": [{"formula": "LiMnO2", "space_group": "P2_1/c", "share_of_atoms": 0.6, "formation_energy_eV_per_atom": -2.177, "structure_is_by_analogy": true}, {"formula": "LiFeO2", "space_group": "I4_1/amd", "share_of_atoms": 0.4, "formation_energy_eV_per_atom": -1.949, "structure_is_from": "the Materials Project"}], "energy_above_that_mixture_meV_per_atom": 38}, "structure": {"cell": {"a": 5.142, "b": 5.168, "c": 7.71, "alpha": 103.97, "beta": 108.31, "gamma": 99.27}, "sites": [["Li", "1a", 0, 0, 0], ["Li", "2i", 0.2208, 0.1028, 0.7194], ["Li", "2i", 0.4251, 0.7107, 0.9164], ["Mn", "1g", 0, 0.5, 0.5], ["Mn", "2i", 0.3947, 0.1966, 0.395], ["Fe", "2i", 0.1989, 0.6037, 0.1863], ["O", "2i", 0.0321, 0.2672, 0.2723], ["O", "2i", 0.1887, 0.3634, 0.9483], ["O", "2i", 0.2181, 0.8203, 0.4635], ["O", "2i", 0.3868, 0.9575, 0.1637], ["O", "2i", 0.4104, 0.4229, 0.6424]], "relaxed_in": "r²SCAN+U (U = 1.7 eV on Mn and 2.5 eV on Fe)", "before_relaxation": {"source": "a calculated one from the Materials Project", "space_group": "P-1", "cell": {"a": 5.222, "b": 5.234, "c": 7.816, "alpha": 103.64, "beta": 108.38, "gamma": 99.42}, "sites": [["Li", "1a", 0, 0, 0], ["Li", "2i", 0.2192, 0.1052, 0.7181], ["Li", "2i", 0.4209, 0.7107, 0.9145], ["Mn", "1g", 0, 0.5, 0.5], ["Mn", "2i", 0.395, 0.1976, 0.3971], ["Fe", "2i", 0.1971, 0.6024, 0.1879], ["O", "2i", 0.0301, 0.2689, 0.2718], ["O", "2i", 0.1859, 0.3646, 0.9497], ["O", "2i", 0.2154, 0.8235, 0.4592], ["O", "2i", 0.3874, 0.9565, 0.1653], ["O", "2i", 0.4126, 0.4258, 0.6435]]}}, "notes_on_the_results": {"notes": ["Through its 6 O, Li1 shares edges with 6 Li, 2 Mn and 4 Fe, and corners with 4 Li (Li–O–Li 170 to 173°) and 2 Mn. Through its 6 O, Li2 shares edges with 5 Li, 5 Mn and 2 Fe, and corners with 1 Li (Li–O–Li 170°), 2 Mn and 3 Fe. Through its 6 O, Li3 shares edges with 7 Li, 2 Mn and 3 Fe, and corners with 1 Li (Li–O–Li 173°), 3 Mn and 2 Fe. Through its 6 O, Mn1 shares edges with 6 Li, 4 Mn and 2 Fe, and corners with 2 Li, 2 Mn (Mn–O–Mn 170°) and 2 Fe. Through its 6 O, Mn2 shares edges with 5 Li, 4 Mn and 3 Fe, and corners with 5 Li and 1 Mn (Mn–O–Mn 170°). Through its 6 O, Fe shares edges with 7 Li, 4 Mn and 1 Fe, and corners with 5 Li and 1 Mn.", "The LiMnO₂ in the mixture lies 10 meV per atom below a measured form, which is in space group Pmmn (COD 4001898).", "Occupations of the d shells' natural orbitals, out of 1 for each spin, with U = 2.5 eV on Fe and 1.7 eV on Mn: Mn1, majority 1.00 × 2, 0.99, 0.98, 0.52 and minority 0.23, 0.16, 0.08, 0.06 × 2; Mn2, majority 1.00 × 2, 0.99, 0.97, 0.47 and minority 0.26, 0.15, 0.10, 0.08, 0.06; Fe, majority 1.00 × 3, 0.99 × 2 and minority 0.28, 0.26, 0.11, 0.10 × 2.", "The electrons with a U may settle in several states, and this is the lowest that a search found in this cell."]}, "run_times": {"relaxation_and_ground_state": ["The learned potential PET-OMat, first guess at the structure, which DFT may not use (20 atoms): 17 s on 4 vCPUs (Intel Xeon).", "r²SCAN+U single point, 50 runs (spin-polarised): from 4 s (20 atoms, 45 k-points, light settings) to 59 s (40 atoms, 120 k-points) on 16 vCPUs, summing to 9.2 min.", "r²SCAN+U search for the lowest filling of the orbitals, 2 runs (spin-polarised, light settings): 30 s (40 atoms, 9 k-points) and 57 s (20 atoms, 18 k-points) on 4 vCPUs (Intel Xeon).", "r²SCAN+U relaxation, 4 runs (spin-polarised): from 10 s (20 atoms, 60 k-points, 6 steps) to 41 s (40 atoms, 32 k-points, 8 steps) on 16 vCPUs, summing to 97 s.", "r²SCAN+U single point with band energies, 2 runs (40 atoms, 120 k-points, spin-polarised): 27 s (bands at 15 k-points) and 40 s (bands at 77 k-points) on 16 vCPUs (AMD EPYC).", "Together these used 3.3 vCPU-hours."]}}